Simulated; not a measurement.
{"formula": "In4As3P", "space_group": "Pmm2", "property": "quasiparticle band gap", "method": {"name": "G₀W₀ from r²SCAN, without phonons or spin–orbit coupling, but for the values that name the coupling", "program": "dft", "known_error": "In our tests on 16 semiconductors with heavy atoms, none an oxide, G₀W₀ from r²SCAN missed the measured band gap by 0.2 eV on average without spin–orbit coupling, and by 0.13 with it."}, "notes": ["For the gap with spin–orbit coupling, each band edge is moved as the coupling moves it in r²SCAN.", "The DFT code gives the quasiparticle levels, and our own scripts extrapolate them in plane waves and k-points and interpolate them onto a denser mesh of k-points."], "values": {"band_gap_eV": 0.57, "gap_type": "direct", "valence_top_at": "Γ", "conduction_bottom_at": "Γ", "least_direct_gap_eV": 0.57, "numerical_error_eV": 0.06, "quasiparticle_weight_at_valence_top": 0.73, "quasiparticle_weight_at_conduction_bottom": 0.75, "gap_between_the_same_states_in_r²SCAN_eV": 0.36, "gap_between_the_same_states_with_bare_exchange_eV": 4.9, "band_gap_with_spin_orbit_eV": 0.48, "least_direct_gap_with_spin_orbit_eV": 0.48}, "structure": {"cell": {"a": 4.264, "b": 8.531, "c": 6.032}, "sites": [["In", "1a", 0, 0, 0], ["In", "1b", 0, 0.5, 0.0151], ["In", "2h", 0.5, 0.2559, 0.4998], ["As", "1c", 0.5, 0, 0.2544], ["As", "2g", 0, 0.2536, 0.7538], ["P", "1d", 0.5, 0.5, 0.2532]], "relaxed_in": "r²SCAN+rVV10", "starting_structure": "a calculated one from the Materials Project"}, "ground_state": {"method": "r²SCAN+rVV10", "program": "dft", "energy_above_hull_meV_per_atom": 2, "band_gap_eV": 0.33, "magnetic_order": "none"}, "notes_on_the_results": {"notes": ["G₀W₀ starts from r²SCAN without rVV10, whose gap on this structure is 0.36 eV.", "On 72 k-points, with the screening and the empty bands cut off at 100 eV, G₀W₀'s gap is an unconverged 0.58 eV. Extrapolating the mesh, from 40 and 72 points, changes that by +0.02 eV. Extrapolating the basis, by runs with harder PAW files and cutoffs of up to 260 eV on a coarser mesh, and by a remainder that is fitted to higher cutoffs in small cells, changes it by −0.04 eV. The numerical error is about ±0.06 eV, mostly from the basis."]}, "run_times": {"this_property": ["G₀W₀@r²SCAN quasiparticle energies with their ground state, 3 runs (8 atoms): from 32 s (40 k-points, 549 bands, 100 eV screening cutoff) to 79 s (4 k-points, 2,156 bands, 260 eV screening cutoff) on 16 vCPUs (AMD EPYC), summing to 3.0 min.", "G₀W₀@r²SCAN quasiparticle energies with their ground state, 3 runs (8 atoms, 4 k-points): from 26 s (549 bands, 100 eV screening cutoff) to 62 s (1,123 bands, 165 eV screening cutoff) on 4 vCPUs (AMD EPYC), summing to 2.0 min.", "r²SCAN+rVV10 single point with band energies (8 atoms, 108 k-points, bands at 25 k-points): 17 s on 4 vCPUs (AMD EPYC).", "r²SCAN single point, 2 runs (8 atoms): 10 s (54 k-points) and 20 s (180 k-points) on 4 vCPUs (AMD EPYC).", "r²SCAN single point with band energies (8 atoms, 108 k-points, bands at 135 k-points): 10 s on 16 vCPUs (AMD EPYC).", "r²SCAN single point with band energies, 2 runs (8 atoms, 108 k-points): 11 s (bands at 5 k-points) and 14 s (bands at 17 k-points) on 4 vCPUs (AMD EPYC).", "r²SCAN+SOC single point with band energies (8 atoms, 80 k-points, with a search for the band edges over many further k-points): 21 s on 16 vCPUs (AMD EPYC).", "Together these used 69 vCPU-minutes."]}}